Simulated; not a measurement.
{"formula": "Y3IrPdAl2Sn2", "space_group": "Amm2", "property": "relaxed structure and formation energy", "method": {"name": "r²SCAN", "program": "our DFT code", "known_error": "On alloys and other crystals with few anions or none in our tests, it missed measured formation enthalpies by 0.05 eV per atom and volumes by 1.5% on average. Its competing phases and elements may have used any of our builds. Put on one zero, their energies agreed within 0.13 meV per atom in nine of ten, but about one magnetic run in fifty ended in another state."}, "notes": ["A learned potential took the relaxation's first steps, and DFT finished it. No distortion of lower symmetry was looked for, except any that an order of spins or orbitals brings, so the crystal may be unstable against one.", "The values with spin–orbit coupling rest on a further run, with no atom moved. All the others leave it out.", "The hull is built from a list of measured and predicted phases of these elements, in the same method. Most of those were relaxed by a learned potential and then loosely by DFT, which in a few left the potential's cell as it was.", "In our tests the cohesive energies of 22 transition metals missed by 0.4 eV per atom on average, and a compound carries its elements' errors in proportion.", "The states at the Fermi level are averaged over about 0.1 eV.", "A label such as Y1 counts that element's sites, in the structure's order.", "Our list of phases has no other structure of this formula, so none was compared.", "r²SCAN puts grey tin, the reference for Sn, about 0.1 eV per atom too far below white tin, the metal (against the real difference in Mehl et al., arXiv:2010.07168). So a metal's formation energy can be about 0.1 eV too high for each Sn atom, as our fit to measured intermetallics also finds, with a wide scatter. That changes its energy above the hull only where elemental Sn is a competing phase."], "structure": {"cell": {"a": 4.401, "b": 12.244, "c": 7.261}, "sites": [["Y", "2a", 0, 0, 0], ["Y", "4d", 0, 0.1895, 0.3948], ["Ir", "2a", 0, 0, 0.6328], ["Pd", "2b", 0.5, 0, 0.3551], ["Al", "4e", 0.5, 0.1079, 0.6889], ["Sn", "4e", 0.5, 0.1679, 0.0929]], "relaxed_in": "r²SCAN", "before_relaxation": {"source": "a calculated one from the Open Quantum Materials Database", "space_group": "Amm2", "cell": {"a": 4.41, "b": 12.294, "c": 7.281}, "sites": [["Y", "2a", 0, 0, 0], ["Y", "4d", 0, 0.1911, 0.3922], ["Ir", "2a", 0, 0, 0.6293], ["Pd", "2b", 0.5, 0, 0.3535], ["Al", "4e", 0.5, 0.1085, 0.6878], ["Sn", "4e", 0.5, 0.1676, 0.0908]]}}, "values": {"formation_energy_eV_per_atom": -0.886, "energy_above_hull_meV_per_atom": 71, "cohesive_energy_eV_per_atom": 5.03, "band_gap_eV": 0.0, "states_at_fermi_level_per_eV_per_atom": 0.41, "unenhanced_sommerfeld_coefficient_mJ_per_K2_per_mol_of_atoms": 0.97, "density_g_per_cm3": 7.27, "volume_Å3_per_atom": 21.73, "magnetic_order": "none", "formation_energy_with_spin_orbit_eV_per_atom": -0.882, "band_gap_with_spin_orbit_eV": 0.0, "states_at_fermi_level_with_spin_orbit_per_eV_per_atom": 0.41, "dimensions_of_bonding": 3, "is_polar": true, "nearest_neighbours_Å": {"Ir–Al": 2.6, "Y–Ir": 2.67, "Pd–Al": 2.76, "Pd–Sn": 2.8}, "neighbours": {"Y1": "1 Ir at 2.67 Å, 4 Sn at 3.09 Å, 2 Pd at 3.39 Å, 4 Al at 3.42 Å and 2 Y at 3.69 Å", "Y2": "1 Ir at 2.89 Å, 4 Sn (2 at 3.12 and 2 at 3.16 Å), 2 Pd at 3.21 Å, 4 Al (2 at 3.22 and 2 at 3.64 Å) and 1 Y at 3.69 Å", "Ir": "4 Al at 2.60 Å, 3 Y (1 at 2.67 and 2 at 2.89 Å) and 2 Pd at 2.98 Å", "Pd": "2 Al at 2.76 Å, 2 Sn at 2.80 Å, 2 Ir at 2.98 Å and 6 Y (4 at 3.21 and 2 at 3.39 Å) [distorted cuboctahedron]", "Al": "2 Ir at 2.60 Å, 1 Al at 2.64 Å, 1 Pd at 2.76 Å, 2 Sn at 2.83 and 3.02 Å and 6 Y (2 at 3.22, 2 at 3.42 and 2 at 3.64 Å)", "Sn": "1 Pd at 2.80 Å, 2 Al at 2.83 and 3.02 Å and 6 Y (2 at 3.09, 2 at 3.12 and 2 at 3.16 Å)"}, "lowest_mixture_of_other_formulas": [{"formula": "YPdSn", "space_group": "Pnma", "share_of_atoms": 0.333, "formation_energy_eV_per_atom": -0.989, "structure_is_from": "the Materials Project"}, {"formula": "Y2Ir3Al9", "space_group": "Cmcm", "share_of_atoms": 0.259, "formation_energy_eV_per_atom": -0.941, "structure_is_from": "the Materials Project"}, {"formula": "Y5Sn4", "space_group": "Pnma", "share_of_atoms": 0.25, "formation_energy_eV_per_atom": -0.891, "structure_is_from": "the Materials Project"}, {"formula": "YIrAl", "space_group": "Pnma", "share_of_atoms": 0.139, "formation_energy_eV_per_atom": -1.014, "structure_is_by_analogy": true}, {"formula": "IrAl", "space_group": "Pm-3m", "share_of_atoms": 0.018, "formation_energy_eV_per_atom": -1.037, "structure_is_from": "the Materials Project"}], "energy_above_that_mixture_meV_per_atom": 71}, "repeats": [{"of": "relaxation and ground state", "report": ["VASP relaxed Y₃IrPdAl₂Sn₂ again in r²SCAN, from our DFT code's structure but with its own starting spins, with VASP's own PAW files and energies of the elements. Our DFT code's values are in brackets.", "It has space group Amm2, with a = 4.405 Å (4.401 Å), b = 12.238 Å (12.244 Å), c = 7.260 Å (7.261 Å), and no atom shifted by more than 0.003 Å within the cell.", "Formation energy: −0.884 eV per atom (−0.886).", "Volume: 21.74 Å³ per atom (21.73).", "Gap: 0.00 eV (0.00)."], "run_times": {"this_calculation": ["The learned potential PET-OMat, finite-difference Hessian to precondition DFT's relaxation, 2 runs (9 atoms): 10 to 14 s each on 4 vCPUs (AMD EPYC)."]}}], "notes_on_the_results": {"notes": ["The formation energy is relative to hcp Y (ferromagnetic in r²SCAN, unlike the real metal; the moments lower that metal by about 40 meV per Y atom), fcc Ir, fcc Pd (ferromagnetic in r²SCAN, unlike the real metal; the moments lower that metal by about 10 meV per Pd atom), fcc Al and grey Sn.", "No lower state came from starting with parallel or opposed spins."]}, "run_times": {"relaxation_and_ground_state": ["The learned potential PET-MAD, first guess at the structure, which DFT may not use (9 atoms): 6 s on 4 vCPUs (AMD EPYC).", "Our DFT code, r²SCAN single point, 9 runs (9 atoms): from 11 s (192 k-points, light settings) to 43 s (448 k-points) on 4 vCPUs (AMD EPYC), summing to 3.5 min.", "Our DFT code, r²SCAN single point, 5 runs (spin-polarised, light settings): from 12 s (9 atoms, 168 k-points) to 21 s (18 atoms, 84 k-points) on 16 vCPUs (AMD EPYC), summing to 83 s.", "Our DFT code, r²SCAN relaxation, 2 runs (9 atoms): 16 s (180 k-points, 5 steps) and 17 s (448 k-points, 4 steps) on 16 vCPUs (AMD EPYC).", "Our DFT code, r²SCAN single point with band energies (9 atoms, 240 k-points, bands at 196 k-points): 18 s on 16 vCPUs (AMD EPYC).", "Our DFT code, r²SCAN single point with density of states (9 atoms, 96 k-points, 768-point k-mesh for the density of states): 10 s on 16 vCPUs (AMD EPYC).", "Our DFT code, r²SCAN+SOC single point with density of states (9 atoms, 96 k-points, 768-point k-mesh for the density of states): 31 s on 16 vCPUs (AMD EPYC).", "Together these used 61 vCPU-minutes."]}}